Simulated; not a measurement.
{"formula": "Fe7Co", "space_group": "Im-3m", "property": "shifts of the vibrations at Γ with pressure", "method": {"name": "harmonic modes at Γ, from force constants by displacements in r²SCAN, in cells with 2% less and more volume, with the shape and atoms relaxed, in the same magnetic order", "program": "The DFT code, with our own scripts for the modes and their slopes", "known_error": "In our only test on a metal, Sb, the slope was nearly twice the measured one, while in 14 insulators without moments, half of 62 measured slopes, all under 10 cm⁻¹ per GPa, were met within 0.4."}, "notes": ["A Grüneisen parameter is −d ln ν/d ln V, and a slope is that times the frequency over the bulk modulus, both at zero pressure and 0 K.", "In our tests, two codes' Grüneisen parameters differed by up to 0.15 for lines above 170 cm⁻¹, and mostly by up to 0.4 for those from 90 to 150, and none under 90 was compared. For a line near 90 cm⁻¹ that pressure softens fast, they were −5.9 and −4.4.", "The k-points can move a metal's low modes far: in our tests a denser mesh raised one by half in one metal, and made a large imaginary one real in another.", "The remaining notes are on the crystal's structure and ground state.", "r²SCAN puts the magnetic metals Cr, Fe and Co too low in energy beside many of their compounds, so one that has been made can seem unstable, most of all where that element is among its competing phases.", "r²SCAN can give a metal moments that are too large, or that the real one lacks, and can choose the wrong order."], "caution": "Some of these results are doubtful; see the notes after them.", "structure": {"cell": {"a": 5.694}, "sites": [["Fe", "6b", 0, 0.5, 0.5], ["Fe", "8c", 0.25, 0.25, 0.25], ["Co", "2a", 0, 0, 0]], "relaxed_in": "r²SCAN", "starting_structure": "a calculated one from the Materials Project"}, "values": {"highest_mode_slope_cm-1_per_GPa": 3.0, "highest_mode_gruneisen_parameter": 1.93, "least_gruneisen_parameter_of_modes_from_50_cm-1": 1.1, "modes": [{"frequency_cm-1": 166, "symmetry": "T2u", "allowed_in": "neither Raman nor infrared", "gruneisen_parameter": 1.3, "slope_cm-1_per_GPa": 1.1, "kinetic_energy_and_motion": "Fe 100%"}, {"frequency_cm-1": 175, "symmetry": "T1u", "allowed_in": "infrared", "gruneisen_parameter": 1.1, "slope_cm-1_per_GPa": 0.9, "kinetic_energy_and_motion": "Fe 82%, Co 18%"}, {"frequency_cm-1": 201, "symmetry": "A2u", "allowed_in": "neither Raman nor infrared", "gruneisen_parameter": 1.73, "slope_cm-1_per_GPa": 1.7, "kinetic_energy_and_motion": "Fe 100%"}, {"frequency_cm-1": 233, "symmetry": "T1u", "allowed_in": "infrared", "gruneisen_parameter": 1.51, "slope_cm-1_per_GPa": 1.7, "kinetic_energy_and_motion": "Fe 54%, Co 46%"}, {"frequency_cm-1": 245, "symmetry": "Eu", "allowed_in": "neither Raman nor infrared", "gruneisen_parameter": 1.38, "slope_cm-1_per_GPa": 1.6, "kinetic_energy_and_motion": "Fe 100%"}, {"frequency_cm-1": 301, "symmetry": "T1u", "allowed_in": "infrared", "gruneisen_parameter": 1.77, "slope_cm-1_per_GPa": 2.6, "kinetic_energy_and_motion": "Fe 82%, Co 18%"}, {"frequency_cm-1": 314, "symmetry": "T2u", "allowed_in": "neither Raman nor infrared", "gruneisen_parameter": 2.15, "slope_cm-1_per_GPa": 3.3, "kinetic_energy_and_motion": "Fe 100%"}, {"frequency_cm-1": 314, "symmetry": "T1u", "allowed_in": "infrared", "gruneisen_parameter": 1.93, "slope_cm-1_per_GPa": 3.0, "kinetic_energy_and_motion": "Fe 95%"}], "bulk_modulus_GPa": 205}, "ground_state": {"method": "r²SCAN", "program": "dft", "energy_above_hull_meV_per_atom": 8, "magnetic_order": "ferromagnetic"}, "notes_on_the_results": {"notes": ["If it's really a metal, free electrons largely hide the infrared lines.", "A separate calculation of its harmonic spectrum, by frozen waves, found no imaginary mode at its own wavevectors."]}, "run_times": {"this_property": ["r²SCAN relaxation in a fixed cell, 3 runs (8 atoms, 10×10×10 k-mesh, spin-polarised, 1 step): 6 to 7 s each on 16 vCPUs (AMD EPYC), summing to 19 s.", "r²SCAN finite-difference Γ-point phonons with their ground state, 3 runs (8 atoms, 10×10×10 k-mesh, spin-polarised): 2.1 to 2.8 min each on 16 vCPUs (AMD EPYC), summing to 7.0 min.", "Together these used 2.0 vCPU-hours."]}}